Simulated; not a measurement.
{"material": "Fm-3m NiSi₂(111) on P-6m2 WC(11-20)", "family": "joints between two conductors", "design": {"substrate": "WC", "film": "NiSi2", "fit": 1}, "method": "One abrupt interface between two stoichiometric slabs in vacuum, at 0 K, with the film strained to the substrate. Indices are on the axes of each space group's standard setting. Each crystal was relaxed beforehand in r²SCAN+rVV10 in VASP. The learned potential PET-MAD ranked its faces and endings, and with D3 chose the arrangement, and but for magnetic metals and some other magnets set the film's thinning and inner displacements and each slab's far face, which DFT holds as they are. r²SCAN+rVV10 in our DFT code (PAW, 480 eV, dipole correction) relaxed up to 6 Å on each side of the interface, and the same atoms of each slab alone, for up to three pairs of endings. The values are those of the pair with the highest work of separation less the cost of its two cuts, which is the potential's less what the bare slabs gain in DFT.", "check_against_measurements": {"summary": "The works were compared with published values for 30 pairs. The 6 pairs of solid elements, whose values rest on estimated surface energies, were 0.27 J/m² off (root mean square), but the 24 of a metal on a carbide, nitride or boride, mostly measured as liquid drops and then raised by 28% (the median by which the solid metals' calculated surface energies exceed their liquids' measured surface tensions), were 1.3 J/m² too high on average, and their differences hardly beat predicting none (1.15 against 1.26 J/m²). The work functions of 41 faces, nearly all of elements, were 0.31 eV off, and 0.11 eV too low on average. Works between other compounds, and the distance, are unchecked. About a fifth of the library was added after this comparison: most of its magnets, ordered alloys and semimetals, every crystal of over 24 atoms, and those with Pr, Nd or a noble gas.", "properties": {"work of separation": {"bar": "missed, with an error in a change of 1.18 J/m², against a bar of 0.45 and 1.44 for predicting no change", "least_change_taken_as_resolved": "1.45 J/m²"}, "contact potential": {"bar": "missed, with an error in a change of 0.41 eV, against a bar of 0.30 and 0.82 for predicting no change", "least_change_taken_as_resolved": "0.45 eV"}}}, "warnings": ["Nothing tests whether the two crystals would react, or whether this interface could be grown. Other faces, endings or oxygen contents can give very different values."], "substrate": {"formula": "WC", "space_group": "P-6m2", "lattice_lengths_A": [2.905, 2.905, 2.833], "face": "(11-20)", "cells_in_the_ending": 1, "outer_planes_before_relaxing": "WC, WC at 1.5 Å, WC at 2.9 Å", "bare_work_function_eV": 4.81}, "film": {"formula": "NiSi2", "space_group": "Fm-3m", "lattice_lengths_A": [5.375, 5.375, 5.375], "face": "(111)", "cells_in_the_ending": 1, "outer_planes_before_relaxing": "Si, Ni at 0.8 Å, Si at 1.6 Å", "note": "The lattice lengths are the unstrained crystal's, and the bare levels the strained film's.", "bare_work_function_eV": 4.59}, "fit": "7 cells of NiSi₂(111) on 6 of WC(11-20), with [12-3] along [1-103], in 85.5 Å² and 180 atoms; the film is strained by +0.1% and −2.4% in the plane and +1.0% along its normal", "values": {"work_of_separation_J_per_m2": 3.29, "shortest_distance_across_A": 1.83, "contact_potential_eV": -0.22}, "standard_errors": {}, "definitions": {"work_of_separation_J_per_m2": "The energy to part the interface into two relaxed slabs, with the film still strained.", "shortest_distance_across_A": "The shortest distance between an atom of the substrate and one of the film.", "contact_potential_eV": "The film's work function less the substrate's, on the bare faces that join."}, "search": ["the learned potential PET-MAD, with D3's dispersion, relaxed 32 placings, and has a work of separation of 3.55 J/m² for this one", "WC ends, before relaxing and in one cell of its face, in WC, WC at 1.5 Å, WC at 2.9 Å", "NiSi₂ ends, before relaxing and in one cell of its face, in Si, Ni at 0.8 Å, Si at 1.6 Å"], "other_endings": [], "bonding": "shortest distance across 1.83 Å (Si–C, the film's atom first); contacts within 1.17 times their covalent radii and 0.7 Å of both atoms' shortest: Si–C 7.0 per nm² at 1.83–2.14 Å, Ni–C 2.3 per nm² at 2.15–2.20 Å, Si–W 9.4 per nm² at 2.35–2.86 Å, Ni–W 4.7 per nm² at 2.71–3.16 Å", "structure": {"cell_A": [[8.499, 5.031, 0.0], [-8.499, 5.031, 0.0], [0.0, 0.0, 35.84]], "symbols": "W C W C W C W C W C W C W C W C W C W C W C W C W C W C W C W C W C W C W C W C W C W C W C W C W C W C W C W C W C W C W C W C W C W C W C W C W C W C W C W C W C W C W C W C W C W C W C W C Si Ni Si Si Ni Si Si Ni Si Si Ni Si Si Ni Si Si Ni Si Si Ni Si Si Ni Si Si Ni Si Si Ni Si Si Ni Si Si Ni Si Si Ni Si Si Ni Si Si Ni Si Si Ni Si Si Ni Si Si Ni Si Si Ni Si Si Ni Si Si Ni Si Si Ni Si Si Ni Si Si Ni Si Si Ni Si Si Ni Si Si Ni Si Si Ni Si", "substrate_atoms": 96, "positions_from_the_learned_potential_A": [[2.83, 2.42, 6.6], [-4.25, 5.99, 6.63], [-5.66, 5.04, 7.9], [4.25, 3.36, 7.93], [2.83, 2.53, 9.4], [-4.25, 5.87, 9.4], [-5.66, 5.03, 10.84], [4.25, 3.35, 10.85], [2.83, 2.51, 12.31], [-4.25, 5.86, 12.31], [-5.66, 5.03, 13.77], [4.25, 3.35, 13.73], [2.84, 2.51, 15.19], [-4.23, 5.85, 15.22], [-5.64, 5.05, 16.67], [4.26, 3.39, 16.55], [-2.83, 7.45, 6.6], [-1.42, 5.99, 6.63], [-2.83, 5.04, 7.9], [-1.42, 8.4, 7.93], [-2.83, 7.56, 9.4], [-1.42, 5.87, 9.4], [-2.83, 5.03, 10.84], [-1.42, 8.38, 10.85], [-2.83, 7.54, 12.31], [-1.42, 5.86, 12.31], [-2.82, 5.03, 13.79], [-1.41, 8.38, 13.76], [-2.82, 7.54, 15.22], [-1.41, 5.86, 15.27], [-2.81, 5.05, 16.78], [-1.46, 8.49, 16.58], [-0.0, 2.42, 6.6], [1.42, 0.96, 6.63], [0.0, 0.01, 7.9], [1.42, 3.36, 7.93], [0.0, 2.53, 9.4], [-7.08, 5.87, 9.4], [-8.5, 5.03, 10.84], [1.41, 3.35, 10.85], [-0.0, 2.51, 12.31], [-7.08, 5.86, 12.3], [0.0, 10.06, 13.75], [1.4, 3.35, 13.74], [-0.01, 2.49, 15.22], [-7.07, 5.86, 15.2], [0.02, 10.04, 16.64], [1.43, 3.34, 16.56], [-0.0, 7.45, 6.6], [1.42, 5.99, 6.63], [0.0, 5.04, 7.9], [1.42, 8.4, 7.93], [0.0, 7.56, 9.4], [1.41, 5.87, 9.4], [0.0, 5.03, 10.84], [1.41, 8.38, 10.85], [0.0, 7.55, 12.32], [1.41, 5.87, 12.29], [-0.01, 5.04, 13.76], [1.42, 8.39, 13.76], [-0.01, 7.55, 15.26], [1.39, 5.91, 15.18], [0.05, 4.92, 16.58], [1.44, 8.44, 16.58], [2.83, 7.45, 6.6], [4.25, 5.99, 6.63], [2.83, 5.04, 7.9], [-4.25, 3.36, 7.93], [2.83, 7.56, 9.4], [4.25, 5.87, 9.4], [2.83, 5.03, 10.84], [-4.25, 3.35, 10.85], [2.84, 7.55, 12.32], [4.25, 5.87, 12.29], [2.83, 5.04, 13.72], [-4.24, 3.36, 13.77], [2.84, 7.56, 15.24], [4.23, 5.89, 15.17], [2.81, 5.0, 16.51], [-4.22, 3.44, 16.72], [-2.83, 2.42, 6.6], [-1.42, 0.96, 6.63], [5.67, 5.04, 7.9], [-1.42, 3.36, 7.93], [-2.83, 2.53, 9.4], [7.08, 5.87, 9.4], [5.67, 5.03, 10.84], [-1.42, 3.35, 10.85], [-2.83, 2.52, 12.32], [7.08, 5.87, 12.3], [5.67, 5.04, 13.74], [-1.43, 3.35, 13.77], [-2.84, 2.53, 15.27], [7.08, 5.86, 15.21], [5.63, 5.05, 16.57], [-1.44, 3.36, 16.69], [4.67, 3.2, 29.24], [5.07, 5.34, 28.46], [3.04, 4.61, 27.72], [5.08, 5.34, 26.17], [3.04, 4.61, 25.35], [4.65, 3.16, 24.58], [3.03, 4.63, 23.03], [4.66, 3.2, 22.32], [5.11, 5.35, 21.48], [4.64, 3.17, 20.06], [5.16, 5.3, 19.24], [3.1, 4.48, 18.79], [1.03, 3.92, 29.24], [1.43, 6.06, 28.46], [-0.6, 5.33, 27.72], [1.43, 6.06, 26.17], [-0.6, 5.33, 25.35], [1.01, 3.88, 24.58], [-0.62, 5.31, 23.03], [0.98, 3.88, 22.23], [1.41, 6.01, 21.42], [0.99, 3.78, 19.91], [1.41, 5.97, 19.07], [-0.78, 5.49, 18.71], [-6.25, 5.36, 29.24], [2.64, 2.47, 28.46], [0.61, 1.73, 27.72], [2.65, 2.47, 26.17], [0.61, 1.73, 25.35], [-6.27, 5.31, 24.58], [0.64, 1.73, 23.04], [-6.23, 5.27, 22.29], [2.63, 2.39, 21.54], [-6.18, 5.19, 19.81], [2.64, 2.3, 19.34], [0.88, 2.04, 17.85], [-2.61, 4.64, 29.24], [-2.21, 6.78, 28.46], [-4.25, 6.04, 27.72], [-2.21, 6.78, 26.17], [-4.24, 6.05, 25.35], [-2.63, 4.59, 24.58], [-4.23, 6.04, 23.05], [-2.65, 4.57, 22.22], [-2.27, 6.73, 21.51], [-2.72, 4.57, 19.87], [-2.42, 6.78, 19.25], [-4.23, 6.97, 17.73], [-1.4, 1.05, 29.24], [-1.0, 3.19, 28.46], [-3.03, 2.45, 27.72], [-0.99, 3.19, 26.17], [-3.03, 2.45, 25.35], [-1.42, 1.0, 24.58], [-3.03, 2.46, 23.04], [-1.39, 1.05, 22.29], [-1.05, 3.15, 21.33], [-1.29, 1.09, 19.86], [-1.01, 3.2, 18.9], [-2.91, 2.26, 17.9], [-0.18, 7.51, 29.24], [0.21, 9.65, 28.46], [-1.82, 8.92, 27.72], [0.22, 9.65, 26.17], [-1.81, 8.92, 25.35], [-0.2, 7.47, 24.58], [-1.79, 8.95, 23.04], [-0.22, 7.45, 22.27], [0.22, 9.66, 21.53], [-0.22, 7.45, 19.98], [0.19, 9.54, 19.36], [-1.71, 8.8, 18.45], [3.46, 6.8, 29.24], [-4.64, 3.9, 28.46], [1.82, 8.2, 27.72], [-4.64, 3.9, 26.17], [1.83, 8.2, 25.35], [3.44, 6.75, 24.58], [1.83, 8.19, 23.04], [3.44, 6.76, 22.22], [-4.67, 3.85, 21.3], [3.47, 6.74, 19.85], [-4.55, 3.69, 18.81], [1.7, 8.15, 18.37]], "relaxed_positions_A": [[2.83, 2.42, 6.6], [-4.25, 5.99, 6.63], [-5.66, 5.04, 7.9], [4.25, 3.36, 7.93], [2.83, 2.53, 9.4], [-4.25, 5.87, 9.4], [-5.66, 5.03, 10.84], [4.25, 3.35, 10.85], [2.83, 2.51, 12.3], [-4.25, 5.86, 12.3], [-5.66, 5.03, 13.76], [4.25, 3.36, 13.74], [2.84, 2.52, 15.19], [-4.23, 5.86, 15.22], [-5.64, 5.07, 16.65], [4.25, 3.38, 16.58], [-2.83, 7.45, 6.6], [-1.42, 5.99, 6.63], [-2.83, 5.04, 7.9], [-1.42, 8.4, 7.93], [-2.83, 7.56, 9.4], [-1.42, 5.87, 9.4], [-2.83, 5.03, 10.84], [-1.42, 8.38, 10.85], [-2.83, 7.55, 12.3], [-1.42, 5.87, 12.3], [-2.83, 5.03, 13.76], [-1.41, 8.38, 13.76], [-2.82, 7.54, 15.19], [-1.42, 5.85, 15.23], [-2.83, 5.1, 16.72], [-1.45, 8.47, 16.58], [-0.0, 2.42, 6.6], [1.42, 0.96, 6.63], [0.0, 0.01, 7.9], [1.42, 3.36, 7.93], [0.0, 2.53, 9.4], [-7.08, 5.87, 9.4], [-8.5, 5.03, 10.84], [1.41, 3.35, 10.85], [-0.0, 2.51, 12.3], [-7.08, 5.87, 12.29], [0.0, 10.06, 13.74], [1.41, 3.35, 13.74], [-0.01, 2.49, 15.21], [-7.07, 5.87, 15.2], [0.0, 10.04, 16.63], [1.43, 3.37, 16.57], [-0.0, 7.45, 6.6], [1.42, 5.99, 6.63], [0.0, 5.04, 7.9], [1.42, 8.4, 7.93], [0.0, 7.56, 9.4], [1.41, 5.87, 9.4], [0.0, 5.03, 10.84], [1.41, 8.38, 10.85], [-0.0, 7.55, 12.3], [1.41, 5.88, 12.29], [-0.01, 5.03, 13.74], [1.41, 8.38, 13.77], [-0.01, 7.55, 15.25], [1.4, 5.9, 15.18], [0.05, 4.93, 16.55], [1.45, 8.46, 16.6], [2.83, 7.45, 6.6], [4.25, 5.99, 6.63], [2.83, 5.04, 7.9], [-4.25, 3.36, 7.93], [2.83, 7.56, 9.4], [4.25, 5.87, 9.4], [2.83, 5.03, 10.84], [-4.25, 3.35, 10.85], [2.83, 7.55, 12.31], [4.25, 5.88, 12.29], [2.83, 5.04, 13.72], [-4.25, 3.35, 13.78], [2.83, 7.57, 15.24], [4.24, 5.89, 15.19], [2.8, 5.02, 16.54], [-4.2, 3.46, 16.74], [-2.83, 2.42, 6.6], [-1.42, 0.96, 6.63], [5.67, 5.04, 7.9], [-1.42, 3.36, 7.93], [-2.83, 2.53, 9.4], [7.08, 5.87, 9.4], [5.67, 5.03, 10.84], [-1.42, 3.35, 10.85], [-2.83, 2.52, 12.31], [7.08, 5.87, 12.29], [5.67, 5.04, 13.73], [-1.42, 3.34, 13.78], [-2.83, 2.52, 15.25], [7.08, 5.86, 15.2], [5.65, 4.99, 16.55], [-1.44, 3.37, 16.71], [4.68, 3.29, 29.3], [5.07, 5.43, 28.52], [3.04, 4.69, 27.78], [5.08, 5.43, 26.23], [3.05, 4.7, 25.41], [4.66, 3.24, 24.64], [3.01, 4.69, 23.07], [4.64, 3.27, 22.37], [5.09, 5.41, 21.47], [4.66, 3.24, 20.08], [5.12, 5.39, 19.18], [3.06, 4.5, 18.82], [1.04, 4.01, 29.3], [1.43, 6.15, 28.52], [-0.6, 5.41, 27.78], [1.44, 6.15, 26.23], [-0.59, 5.41, 25.41], [1.02, 3.96, 24.64], [-0.63, 5.37, 23.09], [0.95, 3.93, 22.29], [1.4, 6.07, 21.48], [0.96, 3.8, 19.94], [1.38, 6.01, 19.19], [-0.77, 5.55, 18.66], [-6.25, 5.44, 29.3], [2.65, 2.55, 28.52], [0.61, 1.82, 27.78], [2.65, 2.55, 26.23], [0.62, 1.82, 25.41], [-6.27, 5.4, 24.64], [0.63, 1.78, 23.09], [-6.22, 5.32, 22.35], [2.61, 2.45, 21.6], [-6.17, 5.24, 19.87], [2.65, 2.36, 19.4], [0.93, 2.05, 17.83], [-2.61, 4.72, 29.3], [-2.21, 6.86, 28.52], [-4.24, 6.13, 27.78], [-2.2, 6.87, 26.23], [-4.24, 6.13, 25.41], [-2.63, 4.68, 24.64], [-4.23, 6.11, 23.11], [-2.66, 4.63, 22.28], [-2.28, 6.8, 21.57], [-2.71, 4.61, 19.9], [-2.38, 6.82, 19.33], [-4.23, 6.97, 17.76], [-1.39, 1.13, 29.3], [-1.0, 3.27, 28.52], [-3.03, 2.54, 27.78], [-0.99, 3.27, 26.23], [-3.02, 2.54, 25.41], [-1.41, 1.09, 24.64], [-3.04, 2.52, 23.1], [-1.41, 1.12, 22.32], [-1.07, 3.2, 21.33], [-1.3, 1.11, 19.85], [-1.0, 3.24, 18.86], [-2.9, 2.28, 17.83], [-0.18, 7.6, 29.3], [0.22, 9.74, 28.52], [-1.81, 9.0, 27.78], [0.22, 9.74, 26.23], [-1.81, 9.01, 25.41], [-0.2, 7.56, 24.64], [-1.8, 9.02, 23.08], [-0.22, 7.52, 22.33], [0.22, 9.71, 21.56], [-0.23, 7.49, 20.03], [0.23, 9.58, 19.37], [-1.69, 8.86, 18.46], [3.46, 6.88, 29.3], [-4.64, 3.99, 28.52], [1.83, 8.29, 27.78], [-4.63, 3.99, 26.23], [1.83, 8.29, 25.41], [3.44, 6.84, 24.64], [1.83, 8.25, 23.11], [3.43, 6.82, 22.27], [-4.66, 3.89, 21.31], [3.46, 6.8, 19.9], [-4.55, 3.73, 18.84], [1.72, 8.13, 18.38]], "largest_force_eV_per_A": 0.068}, "run_times": ["structure search with the learned potential PET-MAD and D3 (180 atoms): 307 s on 16 vCPUs (AMD EPYC).", "r²SCAN+rVV10 relaxation of a slab in our DFT code, 3 runs (84 to 180 atoms): 106 to 525 s each on 16 vCPUs (AMD EPYC, Intel Xeon).", "r²SCAN+rVV10 single point of a slab in our DFT code, 3 runs (84 to 180 atoms): 35 to 320 s each on 16 vCPUs (AMD EPYC)."]}